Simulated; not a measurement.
{"formula": "SnVCl6", "space_group": "P-31c", "property": "orbital make-up of the electronic states", "method": {"name": "r²SCAN+U+rVV10 (U = 1 eV on V), with Löwdin's projections of the states", "program": "our DFT code", "known_error": "In our tests on eleven compounds of Cr to Ni, VASP's U, which acts on other orbitals than our DFT code's, gave the d states 1 to 9 points more of the valence edge, in one made the lowest empty state another band's, and moved the d states' centre up by up to 0.4 eV and the anion's p down by up to 0.6 in the five where those were compared, while another choice of orbitals often changes a share by 10 to 60% of itself."}, "notes": ["Our DFT code projects the states on free atoms' orbitals, made orthogonal by Löwdin's method, and our own script averages over energy, so counts and shares are approximate.", "A shell's centre is the mean energy of the middle 80% of its filled states, over all its element's atoms, and its marks are the means around their 10% and 90% points. Its count includes its share of the bonds, so a formally empty shell has one too.", "Energies are from the valence-band top, and states are counted down to −17 eV. A shell may have gaps between its marks, so its centre is a mean and needn't be a level. Weight in a distant band can pull a mark far out, and the centre too.", "The U lowers the filled states of the shell that it acts on and raises the empty ones, so these figures depend on its size.", "The shares of the highest filled and the lowest empty state are means over any states that are degenerate with them. Those within 0.3 eV can differ, since a flatter band nearby can outweigh that state.", "The rest of the states lies in shells that aren't named, such as most elements' outer s, or in no orbital, as between the atoms. Most metals' empty p shells aren't projected on, so their neighbours' counts and shares take in part of that weight.", "These states are calculated without spin–orbit coupling, which would split Sn 5p.", "The remaining notes are on the crystal's structure and ground state.", "In our tests on five chlorides and bromides, the gap in r²SCAN with a U was up to 1.5 eV too narrow.", "r²SCAN+U+rVV10 can choose the wrong magnetic order, or give one to a crystal that really has none."], "caution": "The crystal's structure or ground state is in some doubt; see the notes after the results.", "structure": {"cell": {"a": 6.274, "c": 11.708}, "sites": [["Sn", "2a", 0, 0, 0.25], ["V", "2c", "1/3", "2/3", 0.25], ["Cl", "12i", 0.0177, 0.3333, 0.1312]], "relaxed_in": "r²SCAN+U+rVV10 (U = 1 eV on V)", "starting_structure": "a guess, made by putting other elements into another crystal's structure, and relaxing or resizing it with learned potentials"}, "values": {"filled_shells": {"Sn 5s": {"electrons_per_atom": 1.1, "centre_eV": -9.34, "lower_mark_eV": -16.6, "upper_mark_eV": -5.6}, "Sn 5p": {"electrons_per_atom": 1.7, "centre_eV": null, "lower_mark_eV": null, "upper_mark_eV": -4.7}, "V 3d": {"electrons_per_atom": 3.6, "centre_eV": -0.99, "lower_mark_eV": -4.3, "upper_mark_eV": 0.0}, "Cl 3p": {"electrons_per_atom": 5.4, "centre_eV": -3.52, "lower_mark_eV": -5.4, "upper_mark_eV": -2.4}}, "shares_within_0.3_eV_of_the_valence_band_top_percent": {"V 3d": 83, "Cl 3p": 14, "Sn 5s": 2, "the rest": 1}, "shares_within_0.3_eV_of_the_conduction_band_bottom_percent": {"Cl 3p": 47, "Sn 5s": 39, "V 3d": 7, "the rest": 6}, "shares_of_the_highest_filled_state_percent": {"V 3d": 83, "Cl 3p": 16, "the rest": 1}, "shares_of_the_lowest_empty_state_percent": {"Cl 3p": 43, "Sn 5s": 38, "V 3d": 9, "the rest": 9}}, "ground_state": {"method": "r²SCAN+U+rVV10", "program": "our DFT code", "energy_above_hull_meV_per_atom": 0, "magnetic_order": "antiferromagnetic"}, "notes_on_the_results": {"notes": ["Part of Sn 5p lies far down, among the s bands, which pull its lower mark down to −16.0 eV, and can pull its centre too, which comes out at −8.75 eV, so neither is given as a value.", "The remaining notes are on the crystal's structure and ground state.", "A non-collinear magnetic order, of which none was calculated, is likely to be lower."]}, "run_times": {"this_property": ["Our DFT code, r²SCAN+U+rVV10 single point with density of states (32 atoms, 36 k-points, 225-point k-mesh for the density of states, spin-polarised): 2.6 min on 16 vCPUs (Intel Xeon)."]}}